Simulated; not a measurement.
{"formula": "Sr2MgZn3Ga4", "space_group": "P-4m2", "property": "orbital make-up of the electronic states", "method": {"name": "r²SCAN, with Löwdin's projections of the states", "program": "our DFT code", "known_error": "In our tests on 61 crystals, our DFT code and VASP agreed within 0.05 eV on a centre and 1 point on a share nine times in ten, but another choice of orbitals often changes a share by 10 to 60% of itself, and typically moves a centre by 0.1 eV, or by 0.3 for an early metal's d and 0.7 for a metal's p."}, "notes": ["Our DFT code projects the states on free atoms' orbitals, made orthogonal by Löwdin's method, and our own script averages over energy, so counts and shares are approximate.", "A shell's centre is the mean energy of the middle 80% of its filled states, over all its element's atoms, and its marks are the means around their 10% and 90% points. Its count includes its share of the bonds, so a formally empty shell has one too.", "In our tests against measurement (in arXiv:1505.05245 and arXiv:2007.11150), r²SCAN put the d states of Zn and Cd 1.6 to 3.2 eV too high.", "Energies are from the Fermi level, and states are counted down to −17 eV. A shell may have gaps between its marks, so its centre is a mean and needn't be a level. Weight in a distant band can pull a mark far out, and the centre too.", "Densities of states are of both spins, and are converged to about 5%, except beside narrow peaks and in dips. Those at the Fermi level are averaged over about 0.1 eV, so beside a steep edge they take in its tail.", "The rest of the states lies in shells that aren't named, such as most elements' outer s, or in no orbital, as between the atoms. Most metals' empty p shells aren't projected on, so their neighbours' counts and shares take in part of that weight.", "The empty d shell of Sr is projected on for the shares, and not for the counts.", "The d shell of Sr is wide enough to take in part of the neighbours' states, so its weight at the Fermi level can be too high."], "structure": {"cell": {"a": 4.36, "c": 11.053}, "sites": [["Sr", "2g", 0, 0.5, 0.2571], ["Mg", "1a", 0, 0, 0], ["Zn", "1b", 0.5, 0.5, 0], ["Zn", "2g", 0, 0.5, 0.6306], ["Ga", "1c", 0.5, 0.5, 0.5], ["Ga", "1d", 0, 0, 0.5], ["Ga", "2g", 0, 0.5, 0.859]], "relaxed_in": "r²SCAN", "starting_structure": "a calculated one from the Alexandria database"}, "values": {"filled_shells": {"Zn 3d": {"electrons_per_atom": 9.9, "centre_eV": -7.35, "lower_mark_eV": -7.7, "upper_mark_eV": -7.0}, "Ga 4s": {"electrons_per_atom": 1.5, "centre_eV": -6.05, "lower_mark_eV": -8.6, "upper_mark_eV": -2.2}, "Ga 4p": {"electrons_per_atom": 3.1, "centre_eV": -2.14, "lower_mark_eV": -6.1, "upper_mark_eV": -0.4}}, "states_at_the_fermi_level_per_eV_per_atom": 0.4, "mean_states_per_eV_per_atom_in_ranges_from_the_fermi_level": {"−1.5 to 0 eV": 0.49, "−0.3 to 0 eV": 0.43, "0 to 0.3 eV": 0.34, "0 to 1.5 eV": 0.26}, "shares_at_the_fermi_level_percent": {"Ga 4p": 60, "Sr 4d": 23, "Ga 4s": 5, "Zn 3d": 1, "the rest": 11}, "states_at_the_fermi_level_per_eV_per_atom_of_its_element": {"Sr 4d": 0.46, "Zn 3d": 0.015, "Ga 4s": 0.049, "Ga 4p": 0.6}}, "ground_state": {"method": "r²SCAN", "program": "our DFT code", "energy_above_hull_meV_per_atom": 39, "magnetic_order": "none"}, "notes_on_the_results": {"notes": ["Within 1.5 eV of the Fermi level the density of states, per eV and atom and averaged over about 0.1 eV, is highest (0.57) at −0.95 eV. It stays above half of that from −2.73 to +0.72 eV, which reaches beyond those 1.5 eV. Within 1.5 eV of the Fermi level it is lowest (0.093) at +1.45 eV."]}, "run_times": {"this_property": ["Our DFT code, r²SCAN single point with density of states, 2 runs (10 atoms, 256 k-points, 1,350-point k-mesh for the density of states): 29 to 32 s each on 16 vCPUs (AMD EPYC).", "Of these, the runs added for the analysis of the shells (methods run: r²SCAN) used 7.7 vCPU-minutes.", "Of these, the runs added for the analysis of the Fermi level (methods run: r²SCAN) used 8.5 vCPU-minutes.", "A calculation may also rest on runs that weren't added for it."]}}